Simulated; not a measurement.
{"formula": "FeCrV2O8", "space_group": "C2/m", "property": "effective masses", "method": {"name": "r²SCAN+U without spin–orbit coupling or phonons, as the bare bands' conductivity masses, averaged over each edge's carriers at 300 K", "program": "The DFT code and BoltzTraP2 26.3.1"}, "notes": ["A carrier's mass is the harmonic mean over directions.", "The distance to the next band is the least at one k-point, among the states within 0.1 eV of the edge.", "The masses are averaged over magnetic domains.", "The moments are held in their order, which a real crystal may have lost at 300 K. Another order, even of nearly the same energy, can halve or double a heavy mass.", "Values are capped at 50 mₑ. A heavier mass is only rough, and the interpolation's noise can make it far too light.", "These masses can depend strongly on the U, and with the same U two codes differed by a quarter in one of our tests. Real carriers in such a crystal may hop as small polarons, which are left out.", "The remaining notes are on the crystal's structure and ground state.", "In our tests on oxides, the gap in r²SCAN with a U missed measured ones by 0.5 eV on average, and was about as often too wide as too narrow.", "r²SCAN+U can choose the wrong magnetic order, or give one to a crystal that really has none."], "caution": "Some of these results are doubtful; see the notes after them.", "values": {"electron_mass_mₑ": 49, "electron_masses_by_direction_mₑ": {"at 8° from a": 37, "along b": 43, "at 8° from the normal to the ab plane": "over 50"}, "electron_density_of_states_mass_mₑ": 18, "effective_density_of_conduction_states_at_300_K_per_cm3": 2e+21, "distance_to_the_next_conduction_band_of_its_spin_eV": 0.02, "hole_mass_mₑ": 10, "hole_masses_by_direction_mₑ": {"along a": 6.3, "along b": 7.7, "normal to the ab plane": "over 50"}, "hole_density_of_states_mass_mₑ": 9.0, "effective_density_of_valence_states_at_300_K_per_cm3": 6.8e+20, "distance_to_the_next_valence_band_of_its_spin_eV": 0.19}, "structure": {"cell": {"a": 9.835, "b": 8.968, "c": 6.816, "beta": 107.23}, "sites": [["Fe", "4g", 0, 0.1866, 0], ["Cr", "4i", 0.2029, 0, 0.3583], ["V", "4h", 0, 0.2523, 0.5], ["V", "4i", 0.2719, 0, 0.8994], ["O", "4i", 0.1415, 0, 0.0428], ["O", "4i", 0.2073, 0, 0.6411], ["O", "8j", 0.0455, 0.1516, 0.3024], ["O", "8j", 0.1364, 0.3429, 0.0251], ["O", "8j", 0.1446, 0.3537, 0.6084]], "relaxed_in": "r²SCAN+U (U = 2.5 eV on Fe, 1 eV on Cr and 1 eV on V)", "starting_structure": "a calculated one from the Open Quantum Materials Database"}, "ground_state": {"method": "r²SCAN+U", "program": "dft", "energy_above_hull_meV_per_atom": 15, "magnetic_order": "antiferromagnetic"}, "notes_on_the_results": {"notes": ["Electrons: 36.6 mₑ at 8° from a, 43.4 along b and 89 at 8° from the normal to the ab plane, with a harmonic mean of 48.7. Their density-of-states mass, with all bands and valleys, is 18.4 mₑ. At the edge's own wavevector, the next band of its spin lies 0.06 eV higher. Among the states within 0.1 eV of the edge, that vertical distance falls to about 0.02 eV.", "Holes: 6.33 mₑ along a, 7.68 along b and 130 normal to the ab plane, with a harmonic mean of 10.1. Their density-of-states mass, with all bands and valleys, is 8.99 mₑ. At the edge's own wavevector, the next band of its spin lies 0.34 eV lower. Among the states within 0.1 eV of the edge, that vertical distance falls to about 0.19 eV.", "The magnetic cell is twice as large as the crystal's primitive cell. That folds the bands, so the next band can be the same one, brought from another wavevector."], "on_the_method": {"known_error": "We have no test on magnets or on bands as narrow as its electrons' and holes', whose masses depend strongly on the functional and the U, and whose real carriers often hop as small polarons."}}, "run_times": {"this_property": ["r²SCAN+U single point with band energies, 8 runs (48 atoms, 72 k-points, spin-polarised): from 37 s (bands at 1 k-point) to 3.8 min (bands at 160 k-points) on 16 vCPUs, summing to 21 min.", "BoltzTraP2, band interpolation and Boltzmann transport (48 atoms, 24 bands, 321 irreducible k-points): 7 s on 4 vCPUs (AMD EPYC).", "Together these used 5.6 vCPU-hours."]}}